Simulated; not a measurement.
{"formula": "Co3Ir5", "space_group": "Cmmm", "property": "Mössbauer parameters", "of": {"nucleus": "193Ir"}, "method": {"name": "r²SCAN", "program": "dft", "known_error": "These runs use the DFT code's usual PAW data, as the ground state did."}, "notes": ["The hyperfine field rests on the calculated magnetic order, leaves out its orbital and dipolar parts, which can be as large, and isn't given as a value. It has hardly been tested at this nucleus, and may be several times off.", "Spin–orbit coupling is left out, which can move the gradients at and beside Ir. In our tests it moved some heavy elements' by next to nothing, and Bi's in Bi₂Se₃ by over half.", "The gradients are those of the magnetic state, whose order, uneven filling of the orbitals or slight distortion can give a site a gradient or an asymmetry that the structure's symmetry forbids.", "Where the asymmetry is near 1, the signs and Vzz's axis say little.", "The remaining notes are on the crystal's structure and ground state.", "r²SCAN puts the magnetic metals Cr, Fe and Co too low in energy beside many of their compounds, so one that has been made can seem unstable, most of all where that element is among its competing phases.", "r²SCAN can give a metal moments that are too large, or that the real one lacks, and can choose the wrong order."], "caution": "The crystal's structure or ground state is in some doubt; see the notes after the results.", "values": {"sites": {"Ir1": {"isomer_shift_mm_per_s": 0.59, "quadrupole_splitting_mm_per_s": 1.59, "Vzz_1e21_V_per_m2": 9.2, "asymmetry": 0.88, "Vzz_axis": "at 38° to its shortest bond (to Co)", "contact_hyperfine_field_T": null}, "Ir2": {"isomer_shift_mm_per_s": 0.53, "quadrupole_splitting_mm_per_s": 1.51, "Vzz_1e21_V_per_m2": 8.59, "asymmetry": 0.94, "Vzz_axis": "at 50° to its shortest bond (to Co)", "contact_hyperfine_field_T": null}, "Ir3": {"isomer_shift_mm_per_s": 0.49, "quadrupole_splitting_mm_per_s": 1.42, "Vzz_1e21_V_per_m2": 8.22, "asymmetry": 0.89, "Vzz_axis": "along a", "contact_hyperfine_field_T": null}}, "mean_isomer_shift_mm_per_s": 0.53}, "structure": {"cell": {"a": 7.336, "b": 7.609, "c": 3.774}, "sites": [["Co", "2a", 0, 0, 0], ["Co", "4j", 0, 0.256, 0.5], ["Ir", "2b", 0.5, 0, 0], ["Ir", "4e", 0.25, 0.25, 0], ["Ir", "4h", 0.2423, 0, 0.5]], "relaxed_in": "r²SCAN", "starting_structure": "a calculated one from the Alexandria database"}, "ground_state": {"method": "r²SCAN", "program": "dft", "energy_above_hull_meV_per_atom": 61, "magnetic_order": "antiferromagnetic"}, "notes_on_the_results": {"notes": ["The parameters are for atoms at rest. Velocities are for the γ ray of 73 keV. The splitting has the sign of eQVzz, for the ground level's tabulated quadrupole moment Q of +751 mb (Stone, IAEA, INDC(NDS)-0833, 2021). A site's number counts its element's sites in the structure's order.", "At Ir1 the calculation gives a contact hyperfine field of size 8.7 T.", "At Ir2 the calculation gives a contact hyperfine field of zero.", "At Ir3 the calculation gives a contact hyperfine field of zero.", "By Löwdin's projections in the DFT code, Ir1's d orbitals hold 7.89 electrons, and dxy + dx²−y² − (dxz + dyz)/2 − dz² is 0.00, with z along the axis of Vzz; Ir2's d orbitals hold 7.98 electrons, and dxy + dx²−y² − (dxz + dyz)/2 − dz² is −0.10, with z along the axis of Vzz; Ir3's d orbitals hold 7.98 electrons, and dxy + dx²−y² − (dxz + dyz)/2 − dz² is −0.06, with z along the axis of Vzz. These counts move charge from anions to cations, so they compare only between sites with like neighbours, and to about 0.03 electron. A positive imbalance makes Vzz more positive, but uneven p orbitals, which aren't counted, often outweigh it.", "The isomer shift is against Ir metal, from the density at the nucleus by a straight line that is fitted to the measured shifts of 7 sites. So few sites make the known error itself unsure, and five of them are complex ions, which we calculated in salts of our own choice.", "The remaining notes are on the crystal's structure and ground state.", "Another structure of this formula, one from Alexandria in space group C2/c, lies 18 meV per atom below the crystal.", "In its magnetic order, a distortion shifts atoms by up to 0.02 Å, which is averaged out in the structure that is given."]}, "run_times": {"this_property": ["r²SCAN single point with electric field gradients (16 atoms, 864 k-points, spin-polarised): 3.9 min on 16 vCPUs (Intel Xeon).", "r²SCAN single point with electric field gradients on a coarser k-mesh as a check (16 atoms, 500 k-points, spin-polarised): 3.7 min on 16 vCPUs (Intel Xeon).", "r²SCAN single point (16 atoms, 500 k-points, spin-polarised): 99 s on 16 vCPUs (AMD EPYC).", "Together these used 2.5 vCPU-hours."]}}